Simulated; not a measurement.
{"formula": "Pd8In2Sn", "space_group": "Immm", "property": "Mössbauer parameters", "of": {"nucleus": "119Sn"}, "method": {"name": "r²SCAN", "program": "dft", "known_error": "In our tests its isomer shifts missed 27 measured ones by 0.12 mm/s on average, and its splittings were typically a quarter off, and too large for tin(II)."}, "notes": ["The parameters are for atoms at rest. Velocities are for the γ ray of 23.87 keV. The splitting has the sign of eQVzz, for the excited level's tabulated quadrupole moment Q of −132 mb (Stone, IAEA, INDC(NDS)-0833, 2021).", "The isomer shift is against CaSnO₃ or SnO₂, from the density at the nucleus by a straight line that is fitted to the measured shifts of 27 sites. How well it ranks similar crystals hasn't been tested.", "Spin–orbit coupling is left out, which can move the gradients at and beside In and Sn. In our tests it moved some heavy elements' by next to nothing, and Bi's in Bi₂Se₃ by over half."], "values": {"sites": {"Sn": {"isomer_shift_mm_per_s": 1.51, "quadrupole_splitting_mm_per_s": -0.6, "Vzz_1e21_V_per_m2": 6.85, "asymmetry": 0.59, "Vzz_axis": "along a"}}}, "structure": {"cell": {"a": 4.102, "b": 7.428, "c": 12.226}, "sites": [["Pd", "4g", 0, 0.2584, 0], ["Pd", "4i", 0, 0, 0.166], ["Pd", "8l", 0, 0.2462, 0.3364], ["In", "4j", 0.5, 0, 0.3335], ["Sn", "2b", 0, 0.5, 0.5]], "relaxed_in": "r²SCAN", "starting_structure": "a calculated one from the Alexandria database"}, "ground_state": {"method": "r²SCAN", "program": "dft", "energy_above_hull_meV_per_atom": 58, "magnetic_order": "none"}, "notes_on_the_results": {"notes": ["By Löwdin's projections, Sn's valence shell holds 1.35 s and 2.53 p electrons, of which the p orbital along the axis of Vzz holds 0.79 electrons, and the two across it 0.87 each on average. These counts move charge from anions to cations, so they compare only between sites with like neighbours, and to about 0.03 electron. In our tests an imbalance of under 0.2 electron followed the gradient poorly. In a few test crystals an s electron was worth about +3.6 mm/s of shift, and a p electron −0.4."]}, "run_times": {"this_property": ["r²SCAN single point with electric field gradients (11 atoms, 1,080 k-points): 20 s on 16 vCPUs (Intel Xeon).", "r²SCAN single point with electric field gradients (11 atoms, 480 k-points): 49 s on 4 vCPUs (Intel Xeon).", "r²SCAN single point (11 atoms, 480 k-points): 80 s on 4 vCPUs (Intel Xeon).", "Together these used 14 vCPU-minutes."]}}